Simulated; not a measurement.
{"formula": "NbVCrRu", "space_group": "P4mm", "property": "magnetic moments under pressure", "method": {"name": "r²SCAN, from cells of slightly less and more volume with the shape and atoms relaxed, at 0 K", "program": "dft", "known_error": "In our tests of r²SCAN on three strongly magnetic metals, the net moment's fall with pressure was within 12% of the measured one in two of them, but three times too small in YFe₂, and in 29 crystals whose d ln m/d ln V was 1 or more, another meta-GGA found no magnetic order in half, and typically differed by a factor of two in the rest."}, "notes": ["The remaining notes are on the crystal's structure and ground state.", "r²SCAN puts the magnetic metals Cr, Fe and Co too low in energy beside many of their compounds, so one that has been made can seem unstable, most of all where that element is among its competing phases."], "caution": "Some of these results are doubtful; see the notes after them.", "values": {"log_moment_slope_with_log_volume": null, "hydrostatic_bulk_modulus_GPa": 164}, "structure": {"cell": {"a": 3.033, "c": 6.121}, "sites": [["Nb", "1a", 0, 0, 0], ["V", "1a", 0, 0, 0.4812], ["Cr", "1b", 0.5, 0.5, 0.2548], ["Ru", "1b", 0.5, 0.5, 0.7302]], "relaxed_in": "r²SCAN", "starting_structure": "a calculated one from the Alexandria database"}, "ground_state": {"method": "r²SCAN", "program": "dft", "energy_above_hull_meV_per_atom": 78, "magnetic_order": "ferrimagnetic", "kind_of_order_is_decided_in_this_method": false}, "notes_on_the_results": {"notes": ["With 2% less and more volume (steps of 0.02 in ln V), and the shape and atoms relaxed, in the same magnetic order, the pressure changes by +3.32 and −3.23 GPa, which is a bulk modulus of 164 GPa. Each 1% of volume changes a by 0.36% and c by 0.28%.", "The moments are lost when squeezed, so no slope is given. From the squeezed cell to the stretched one, the integral of the spin density's size is 0.000, 0.516 and 0.708 μB per atom.", "Its elastic constants give a hydrostatic bulk modulus of 173 GPa instead, so the modulus and any slopes are rough.", "The remaining notes are on the crystal's structure and ground state.", "DFT often gives a metal weak moments that the real one lacks, so this one's may not be real."]}, "run_times": {"this_property": ["r²SCAN relaxation in a fixed cell, 9 runs (4 atoms, 3,872 k-points, spin-polarised): from 16 s (2 steps) to 45 s (4 steps) on 16 vCPUs, summing to 4.2 min."]}}